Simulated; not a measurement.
{"formula": "Bi4Ti3O12", "space_group": "Pc", "property": "surface energy and band edges", "of": {"face": "(1 1 0)", "terminations": ["2 O (out of 3 O), with Bi at 0.27 Å beneath it as cut", "O (out of 3 O), with Ti at 0.24 Å beneath it as cut"]}, "method": {"name": "r²SCAN on a slab", "program": "dft"}, "notes": ["The cut shares one plane's atoms unevenly between the two sides, and a face that ends in a whole plane can have very different values.", "The slab's two sides differ, so its energy and stress are their means, and any pair of numbers is in the order of the terminations.", "The slab is bare and stoichiometric. A learned potential (PET-OMat) chose its cut.", "The values leave out spin–orbit coupling.", "The remaining notes are on the crystal's structure and ground state.", "With spin–orbit coupling a gap in r²SCAN is usually too narrow, so it needn't be nearer the real one than the gap without."], "caution": "Some of these results are doubtful; see the notes after them.", "values": {"mean_surface_energy_J_per_m2": null, "ionisation_energy_eV": null, "electron_affinity_eV": null}, "structure": {"cell": {"a": 16.789, "b": 5.41, "c": 5.464, "beta": 99.33}, "sites": [["Bi", "2a", 0, 0.227, 0], ["Bi", "2a", 0.154, 0.2712, 0.5815], ["Bi", "2a", 0.4459, 0.2464, 0.7437], ["Bi", "2a", 0.7114, 0.25, 0.8803], ["Ti", "2a", 0.3225, 0.2508, 0.2317], ["Ti", "2a", 0.5814, 0.2524, 0.3573], ["Ti", "2a", 0.8346, 0.252, 0.49], ["O", "2a", 0.0782, 0.4896, 0.8176], ["O", "2a", 0.0784, 0.01, 0.3177], ["O", "2a", 0.2183, 0.3041, 0.1861], ["O", "2a", 0.3347, 0.0352, 0.5378], ["O", "2a", 0.3584, 0.4838, 1.0006], ["O", "2a", 0.4656, 0.1856, 0.348], ["O", "2a", 0.5661, 0.4633, 0.6677], ["O", "2a", 0.6004, 0.0267, 0.1244], ["O", "2a", 0.6983, 0.3229, 0.4671], ["O", "2a", 0.8001, 0.0282, 0.2177], ["O", "2a", 0.8276, 0.4515, 0.8026], ["O", "2a", 0.9397, 0.191, 0.5527]], "relaxed_in": "r²SCAN", "starting_structure": "a calculated one from the Materials Project", "slab": {"atoms": 114, "thickness_A": 15.4, "surface_cell": {"a": 5.46, "b": 17.64, "gamma": 98.9}}}, "ground_state": {"method": "r²SCAN", "program": "dft", "energy_above_hull_meV_per_atom": 0, "magnetic_order": "none"}, "notes_on_the_results": {"notes": ["As cut, the slab has an electric field inside, from a polar cut or from charge that passes between its sides, and it wasn't relaxed. Another termination of this face needn't have one. Such a field tilts a slab's levels, and makes its energy depend on its thickness. So its figures are unreliable, and none is given as a value.", "The cut breaks 8.4 Bi–O (2.26 to 2.52 Å) and 7.4 Ti–O (1.83 to 2.30 Å) bonds per nm², besides 1.1 Bi–O (2.78 Å) contacts, for the two new faces together.", "The remaining notes are on the crystal's structure and ground state.", "The ground state's band edges weren't searched for again with spin–orbit coupling, so its gap with that may be too wide.", "Without spin–orbit coupling, a wide gap in r²SCAN of an oxide of Bi is typically within about 10% of the measured edge of absorption."], "on_the_method": {"known_error": "None applies, since it gives no value."}}, "run_times": {"this_property": ["The learned potential PET-OMat, first guess at the structure, which DFT may not use (38 atoms): 11 s on 4 vCPUs (Intel Xeon).", "The learned potential PET-OMat, screening and relaxations of candidate slabs, 7 runs: from 9 s (at most 128 atoms) to 9.6 min (at most 128 atoms, 12 faces) on 16 vCPUs (AMD EPYC), summing to 28 min.", "r²SCAN single point, 26 runs: from 18 s (76 atoms, 3 k-points, cell with vacuum) to 8.8 min (38 atoms, 520 k-points) on 16 vCPUs, summing to 69 min.", "r²SCAN single point (38 atoms, 27 k-points): 52 s on 4 vCPUs (AMD EPYC).", "r²SCAN single point, 4 runs (cell with vacuum): from 11 min (190 atoms, 32 k-points) to 15 min (228 atoms, 24 k-points) on 32 vCPUs (AMD EPYC), summing to 52 min.", "r²SCAN relaxation in a fixed cell, 6 runs (3 k-points, cell with vacuum): from 53 s (76 atoms, 10 steps) to 6.4 min (228 atoms, 10 steps) on 16 vCPUs (AMD EPYC), summing to 14 min.", "r²SCAN single point with band energies, 4 runs: from 23 s (38 atoms, 30 k-points, bands at 1 k-point) to 7.4 min (228 atoms, 3 k-points, bands at 11 k-points, cell with vacuum) on 16 vCPUs (AMD EPYC), summing to 15 min.", "r²SCAN single point with band energies (38 atoms, 18 k-points, bands at 1 k-point): 35 s on 4 vCPUs (AMD EPYC).", "HSE06 single point with band energies (38 atoms, 30 k-points, bands at 4 k-points): 99 s on 32 vCPUs (AMD EPYC).", "HSE06 single point, 2 runs (76 atoms, 3 k-points, cell with vacuum): 26 to 28 min each on 16 vCPUs (AMD EPYC).", "Together these used 77 vCPU-hours.", "These runs were for 10 cuts of its faces together."]}}